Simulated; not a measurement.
{"formula": "Ba2PbPuO6", "space_group": "Fm-3m", "property": "magnetic ground state among collinear orders", "method": {"name": "r²SCAN+U (U = 1 eV on Pu)", "program": "dft", "known_error": "Our tests don't give its error for the magnetic order of a compound of Np or Pu, and it can choose the wrong order, or give one to a crystal that really has none."}, "notes": ["The moments are spins alone, and a site's is that within a sphere whose radius is about 0.4 of its atom's shortest bond.", "The values with spin–orbit coupling rest on a further run, with no atom moved and the spins started along c. All the others leave it out. A small change in an actinide's spin doesn't show that the coupling matters little.", "The moments on plutonium are the spins alone, without the orbital moment, which opposes the spin and is usually as large or larger. The real moments on plutonium, and their order, may be quite different, or they may vanish.", "With spin–orbit coupling a gap in r²SCAN+U is usually too narrow, so it needn't be nearer the real one than the gap without."], "caution": "Some of these results are doubtful; see the notes after them.", "structure": {"cell": {"a": 8.706}, "sites": [["Ba", "8c", 0.25, 0.25, 0.25], ["Pb", "4a", 0, 0, 0], ["Pu", "4b", 0.5, 0.5, 0.5], ["O", "24e", 0.2479, 0, 0]], "relaxed_in": "r²SCAN+U (U = 1 eV on Pu)", "starting_structure": "a calculated one from the Open Quantum Materials Database"}, "values": {"magnetic_order": "ferromagnetic", "kind_of_order_is_decided_in_this_method": true, "net_moment_μB_per_formula_unit": 4.0, "magnetisation_T": 0.28, "site_moments_μB": {"Pu": 3.5}, "with_spin_orbit": {"sizes_of_spin_moments_μB": {"Pu": 3.32}, "net_spin_moment_μB_per_formula_unit": 3.83}, "without_it_on_the_same_k_points": {"sizes_of_spin_moments_μB": {"Pu": 3.5}, "net_spin_moment_μB_per_formula_unit": 4.0}, "list_of_orders": [{"order": "parallel spins", "energy_meV_per_magnetic_atom": 0}, {"order": "spins opposed in 1/3 of the Pu–Pu pairs at 6.14 Å and 1/6 at 6.17 Å", "energy_meV_per_magnetic_atom": 0.9}, {"order": "spins opposed in 2/3 of the Pu–Pu pairs at 6.14 Å and 1/3 at 6.17 Å", "energy_meV_per_magnetic_atom": 1.8}, {"order": "spins opposed in 2/3 of the Pu–Pu pairs at 6.14 Å and 2/3 at 6.17 Å", "energy_meV_per_magnetic_atom": 3.2}]}, "ground_state": {"method": "r²SCAN+U", "program": "dft", "energy_above_hull_meV_per_atom": 7}, "notes_on_the_results": {"notes": ["By their coarse meshes of k-points, the list's energies can be several meV off.", "This is the lowest state found from five collinear starts. The list's distances and energies, per Pu, are from rougher runs with fewer k-points, on the structure relaxed from parallel spins. With the full k-points, and relaxed only where that promised a gain, the best other state of short period (spins opposed in 2/3 of the pairs at 6.14 Å and 1/3 at 6.17 Å) lies 1.9 meV per Pu higher. An order that turns over less often, as with two layers up and two down, or unevenly, as with one spin in four, lies closer to parallel spins, at +0.9 meV per Pu with the full k-points, but isn't counted as the best other state. The list leaves out further states, from +4.1 up.", "An order of the f orbitals strains the crystal by up to 0.4% and shifts atoms by up to 0.01 Å, which is averaged out in the structure that is given.", "The electrons with a U may settle in several states, and this is the lowest that a search found in this cell. The orbitals with a U have less symmetry than the starting structure, and the atoms were free to follow. A run that starts from free atoms' orbitals, with high parallel spins, ends instead in another insulating state. Before DFT's relaxation, which may have begun from a structure that a learned potential had relaxed, that lies 17 meV per atom above the lowest state that a search of the orbitals finds."]}}